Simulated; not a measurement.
{"formula": "SrSe", "space_group": "Fm-3m", "property": "the elastic constants, and the bulk, shear and Young's moduli, in a hybrid", "method": {"name": "small strains in a hybrid, starting from the crystal as relaxed in B3LYP", "program": "dft", "run_in": "B3LYP", "as_run": ["The DFT code strained the relaxed crystal in B3LYP. Its stresses are corrected for a coarse k-mesh by runs of r²SCAN."], "in_general": "The crystal is strained slightly along each independent direction, in the hybrid that relaxed it and its own magnetic order. Each cell's atoms are relaxed on a coarse k-mesh, and r²SCAN's change of stress on a fine one corrects for that, except in a magnetic or correlated insulator, or where a strain nearly closes r²SCAN's gap. The moduli are Hill's means at 0 K. The DFT code relaxes the crystal and each strained cell's atoms, and gives the stresses. Our own scripts combine them and fit the constants."}, "notes": ["The DFT code strained the relaxed crystal in B3LYP. Its stresses are corrected for a coarse k-mesh by runs of r²SCAN."], "structure": {"cell": {"a": 6.35}, "sites": [["Sr", "4a", 0, 0, 0], ["Se", "4b", 0.5, 0.5, 0.5]], "relaxed_in": "B3LYP", "starting_structure": "a measured one from the Crystallography Open Database"}, "values": {"bulk_modulus_in_GPa": 41, "shear_modulus_in_GPa": 28, "Young's_modulus_in_GPa": 68}, "notes_on_the_results": {"notes": ["Elastic constants in GPa (atoms relaxed under strains of about 1%): C₁₁ = 89.4, C₁₂ = 16.5, C₄₄ = 23.1.", "A polycrystal, by Hill's mean: bulk modulus 40.8 GPa, shear modulus 27.8 GPa, Young's modulus 67.9 GPa, Poisson's ratio 0.22.", "Held at the hybrid's lattice and not its own, and with its atoms relaxed, r²SCAN gives a bulk modulus of 38.3 GPa and a shear modulus of 27.7 GPa."]}, "run_times": {"this_calculation": ["r²SCAN relaxation in a fixed cell for the elastic constants, 3 runs (2 atoms, 7×7×7 k-mesh, 1 step): 2 to 3 s each on 4 vCPUs (AMD EPYC), summing to 8 s.", "B3LYP relaxation in a fixed cell for the elastic constants, 2 runs (2 atoms, 5×5×5 k-mesh, 1 step): 5 to 7 s each on 16 vCPUs (AMD EPYC).", "r²SCAN single point for the elastic constants, 4 runs (2 atoms): from 2 s (5×5×5 k-mesh) to 2 s (7×7×7 k-mesh) on 4 vCPUs (AMD EPYC), summing to 8 s.", "Together these used 4.3 vCPU-minutes."]}}